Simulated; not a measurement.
{"formula": "Nb6CoRu5", "space_group": "C2/m", "property": "Mössbauer parameters", "of": {"nucleus": "99Ru"}, "method": {"name": "r²SCAN", "program": "dft", "known_error": "In our tests its isomer shifts missed 11 measured ones by 0.06 mm/s on average, of a range of 1.9."}, "notes": ["The parameters are for atoms at rest. Velocities are for the γ ray of 89.4 keV. The coupling is eQVzz, for the excited level's tabulated quadrupole moment Q of +231 mb (Stone, IAEA, INDC(NDS)-0833, 2021). A site's number counts its element's sites in the structure's order.", "The hyperfine field rests on the calculated magnetic order, leaves out its orbital and dipolar parts, which can be as large, and isn't given as a value. In our tests on two oxides, with parallel spins, it was 0.9 and 2.9 times the measured one.", "The isomer shift is against Ru metal, from the density at the nucleus by a straight line that is fitted to the measured shifts of 11 sites. Four of those are complex ions, which we calculated in salts of our own choice. We haven't compared this nucleus's calculated couplings with measured ones.", "The gradients are those of the magnetic state, whose order, uneven filling of the orbitals or slight distortion can give a site a gradient or an asymmetry that the structure's symmetry forbids.", "Where the asymmetry is near 1, the signs and Vzz's axis say little.", "The remaining notes are on the crystal's structure and ground state.", "r²SCAN puts the magnetic metals Cr, Fe and Co too low in energy beside many of their compounds, so one that has been made can seem unstable, most of all where that element is among its competing phases.", "r²SCAN can give a metal moments that are too large, or that the real one lacks, and can choose the wrong order."], "caution": "The crystal's structure or ground state is in some doubt; see the notes after the results.", "values": {"sites": {"Ru1": {"isomer_shift_mm_per_s": 0.2, "quadrupole_coupling_mm_per_s": 0.35, "Vzz_1e21_V_per_m2": 4.48, "asymmetry": 0.86, "Vzz_axis": "at 41° to its shortest bond (to Nb)", "contact_hyperfine_field_T": null}, "Ru2": {"isomer_shift_mm_per_s": 0.06, "quadrupole_coupling_mm_per_s": 0.15, "Vzz_1e21_V_per_m2": 1.94, "asymmetry": 0.91, "Vzz_axis": "at 42° to its shortest bond (to Nb)", "contact_hyperfine_field_T": null}, "Ru3": {"isomer_shift_mm_per_s": 0.02, "quadrupole_coupling_mm_per_s": -0.1, "Vzz_1e21_V_per_m2": -1.27, "asymmetry": 0.88, "Vzz_axis": "at 35° to its shortest bond (to Nb)", "contact_hyperfine_field_T": null}}, "mean_isomer_shift_mm_per_s": 0.07}, "structure": {"cell": {"a": 13.84, "b": 6.123, "c": 4.52, "beta": 102.67}, "sites": [["Nb", "4g", 0, 0.2478, 0], ["Nb", "8j", 0.1604, 0.251, 0.6878], ["Co", "2c", 0, 0, 0.5], ["Ru", "2d", 0, 0.5, 0.5], ["Ru", "4i", 0.1715, 0, 0.2027], ["Ru", "4i", 0.3242, 0, 0.7961]], "relaxed_in": "r²SCAN", "starting_structure": "a calculated one from the Alexandria database"}, "ground_state": {"method": "r²SCAN", "program": "dft", "energy_above_hull_meV_per_atom": 59, "magnetic_order": "ferromagnetic", "kind_of_order_is_decided_in_this_method": false}, "notes_on_the_results": {"notes": ["At Ru1 the calculation gives a contact hyperfine field of +7.3 T, counted as positive along the crystal's net spin moment.", "At Ru2 the calculation gives a contact hyperfine field of +5.6 T, counted as positive along the crystal's net spin moment.", "At Ru3, a coarser mesh of k-points changes the quadrupole coupling by 0.01 mm/s.", "At Ru3 the calculation gives a contact hyperfine field of −3.7 T, counted as positive along the crystal's net spin moment.", "By Löwdin's projections, Ru1's d orbitals hold 7.33 electrons, and dxy + dx²−y² − (dxz + dyz)/2 − dz² is −0.06, with z along the axis of Vzz; Ru2's d orbitals hold 7.30 electrons, and dxy + dx²−y² − (dxz + dyz)/2 − dz² is +0.02, with z along the axis of Vzz; Ru3's d orbitals hold 7.31 electrons, and dxy + dx²−y² − (dxz + dyz)/2 − dz² is −0.03, with z along the axis of Vzz. These counts move charge from anions to cations, so they compare only between sites with like neighbours, and to about 0.03 electron. A positive imbalance makes Vzz more positive, but uneven p orbitals, which aren't counted, often outweigh it.", "The remaining notes are on the crystal's structure and ground state.", "The magnetic order is undecided, since the lowest states are too close to rank with confidence."]}, "run_times": {"this_property": ["r²SCAN single point with electric field gradients, 2 runs (12 atoms, spin-polarised): 74 s (540 k-points) and 2.9 min (1,125 k-points) on 16 vCPUs (AMD EPYC).", "r²SCAN single point (12 atoms, 576 k-points, spin-polarised): 96 s on 16 vCPUs (AMD EPYC).", "Together these used 91 vCPU-minutes."]}}